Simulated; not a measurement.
{"formula": "Cs2PtBr6", "space_group": "Fm-3m", "property": "electric field gradients and quadrupole couplings", "method": {"name": "r²SCAN+rVV10", "program": "dft", "known_error": "In our tests on 74 crystals, 83 quadrupole couplings of various elements lay typically 10% from the measured ones, and within 25% four times in five, though small ones can be far off."}, "notes": ["The gradients are for atoms at rest. Vzz is the tensor's principal value of largest size. A coupling is the size of eQVzz/h, for the isotope's tabulated quadrupole moment Q (Stone, IAEA, INDC(NDS)-0833, 2021).", "Spin–orbit coupling is left out, which can move the gradients at and beside Pt. In our tests it moved some heavy elements' by next to nothing, and Bi's in Bi₂Se₃ by over half.", "The remaining notes are on the crystal's structure and ground state.", "In our tests on compounds of Rh, Ir, Pd, Pt or Au with oxygen or a halogen, the gap in r²SCAN+rVV10 was typically 30 to 50% narrower than HSE06's, which may itself be too wide."], "values": {"sites": {"Cs": {"Vzz_1e21_V_per_m2": 0.0}, "Pt": {"Vzz_1e21_V_per_m2": 0.0}, "Br": {"Vzz_1e21_V_per_m2": 56.9, "asymmetry": 0.0, "Vzz_axis": "along ⟨100⟩ (towards a neighbouring Pt)", "isotope": "79Br", "quadrupole_coupling_size_MHz": 425, "highest_NQR_line_MHz": 212}}}, "structure": {"cell": {"a": 10.586}, "sites": [["Cs", "8c", 0.25, 0.25, 0.25], ["Pt", "4a", 0, 0, 0], ["Br", "24e", 0.2353, 0, 0]], "relaxed_in": "r²SCAN+rVV10", "starting_structure": "a calculated one from the Materials Project"}, "ground_state": {"method": "r²SCAN+rVV10", "program": "dft", "energy_above_hull_meV_per_atom": 0, "magnetic_order": "none"}, "notes_on_the_results": {"notes": ["Among the atoms of Br, Vzz lies along 3 different directions.", "By Löwdin's projections, Br's p orbital along the axis of Vzz holds 1.47 electrons, and the two across it 1.89 each on average. These counts move charge from anions to cations, so they compare only between sites with like neighbours, and to about 0.03 electron. In our tests such counts followed large changes of a gradient, but not always those of about 10%."]}, "run_times": {"this_property": ["r²SCAN+rVV10 single point with electric field gradients (9 atoms, 5×5×5 k-mesh): 9 s on 4 vCPUs (AMD EPYC).", "r²SCAN+rVV10 single point (9 atoms, 5×5×5 k-mesh): 9 s on 4 vCPUs (AMD EPYC).", "Together these used 72 vCPU-seconds."]}}